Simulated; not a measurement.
{"formula": "SiC", "space_group": "P6_3mc", "property": "point defect", "of": {"defect": "Al on Si's site", "site": ["Si", "2b", "1/3", "2/3", 0.75]}, "method": {"name": "HSE06 supercell at one k-point, with the atoms relaxed from where r²SCAN left them after a search in PBEsol, and corrected for its size", "program": "VASP 6.6.1, with our DFT code for the band gap and the permittivities, and pydefect 0.10.1 for the correction", "known_error": "Only two deep acceptors' levels were checked, which were 0.06 and 0.13 eV deeper than measured; it binds localised holes less deeply than our study in r²SCAN, by up to 2 eV in the widest gaps; those tests had no relaxation in the hybrid."}, "notes": ["Only the nearest neighbours are listed, so longer bonds may be left out. An element's sites are numbered in the order in which the structure lists them.", "The remaining notes are on the crystal's structure and ground state.", "The gap in r²SCAN is typically 20 to 30% too narrow, by our tests."], "caution": "Some of these results are doubtful; see the notes after them.", "structure": {"cell": {"a": 3.079, "c": 20.137}, "sites": [["Si", "2a", 0, 0, 0], ["Si", "2b", "1/3", "2/3", 0.1249], ["Si", "2b", "1/3", "2/3", 0.3751], ["Si", "2b", "1/3", "2/3", 0.75], ["C", "2a", 0, 0, 0.0938], ["C", "2b", "1/3", "2/3", 0.2186], ["C", "2b", "1/3", "2/3", 0.4688], ["C", "2b", "1/3", "2/3", 0.844]], "relaxed_in": "r²SCAN", "starting_structure": "a measured one from the Crystallography Open Database"}, "values": {"host_band_gap_eV": 2.66, "stable_charges": [0, -1], "further_charges_may_be_stable": true, "transition_levels": [{"charges": "0/-1", "above_valence_band_eV": 0.44, "below_conduction_band_eV": 2.22}], "capture_of_a_carrier": {"charge_before": 0, "captures": "electron", "zero_phonon_line_eV": 2.22, "relaxation_energy_eV": 0.34, "mean_phonon_energy_meV": 89, "huang_rhys_factor": 3.8, "classical_barrier_to_nonradiative_capture_eV": 2.56, "emission_peak_if_radiative_eV": 1.88, "emission_width_at_300_K_eV": 0.43}}, "measured": ["Measured on SiC (4H, P63mc): defect level above the valence band 200 meV (for Al, shallow acceptor).", "Measured on SiC (4H, P63mc): defect level above the valence band 0.23 eV (for Al, acceptor).", "Measured on SiC (phase not stated): defect level above the valence band 200 meV (for Al, acceptor, Al on Si site, approximate).", "Measured on SiC (4H, P63mc): defect level above the valence band 180 meV (for Al, acceptor, Hall effect)."], "ground_state": {"method": "r²SCAN", "program": "our DFT code", "energy_above_hull_meV_per_atom": 0, "magnetic_order": "none"}, "notes_on_the_results": {"notes": ["Charges from +1 to −1 were calculated, in a supercell of 144 atoms whose images lie 9.2 Å apart. There, at one mean-value k-point, away from Γ, VASP relaxed 24 defect structures with PBEsol, and then, with r²SCAN, the best at each charge that the defect held. A relaxation stops, often at its first step in the second functional, once it is predicted to gain under 4 meV more in the first or 8 meV in the second, and that gain is counted. One that runs out of steps may have up to 50 meV left. The size correction (after Kumagai and Oba) uses a static permittivity of 9.8 to 10.1 by axis. Each of three sites of Si had its own search through the charges. The numbers here are for the site Si4, on which the defect costs least in r²SCAN, to within 0.05 eV, at a charge of 0. Of the four sites that Si has, only three were calculated.", "VASP then relaxed the perfect cell and four of the defect's structures in HSE06, on the same lattice. The perfect cell's atoms hardly moved. The valence-band top is the perfect cell's highest level, moved by r²SCAN's step from its k-point to the true top, and the gap of 2.7 eV is HSE06's by our DFT code.", "With r²SCAN, VASP also ran the states that are stable or nearly so in a larger supercell, of 304 atoms whose images lie 13.4 Å apart, but at a charge of 0, a carrier that was held in the first cell didn't stay localised there. So they all keep the first cell's energies, of which that state's is less sure than usual.", "As the Fermi level rises through the gap, the defect's charge goes from 0 to −1. (0/−1) lies 0.44 eV above the valence-band top and 2.22 eV below the conduction-band bottom. No positive state was found to be stable in the gap (but no starting structure put a second hole into the first one's distortion).", "Counting from the valence-band top, the study from r²SCAN's energies, in the same gap, has (0/−1) at 0.58 eV. That study's energy at a charge of 0 isn't plain r²SCAN's, whose self-interaction tends to spread a carrier. The trapped hole's energy is taken from its orbital, as calculated in the same structure without that carrier. Not all of that study's levels are settled.", "At a charge of −1, it has 4 C at 1.97 Å, where Si had 4 C at 1.89 Å. At a charge of 0, with one unpaired electron, it has 4 C at 1.95 to 2.07 Å, where Si had 4 C at 1.89 Å.", "The defect's own relaxation in HSE06 gained 0.02 eV at 0 and 0.01 eV at −1. With self-interaction taken out, the study in r²SCAN traps a hole 0.58 eV from the valence-band top, at a charge of 0. Methods can differ by half an eV or more on such a carrier, even on one structure.", "At a charge of 0 the defect can capture an electron from the conduction-band bottom, which frees 2.22 eV. The atoms then move, by 0.8 amu^½ Å in mass-weighted distance, and give 0.34 eV to phonons, so the emission peaks at 1.88 eV. Of that relaxation, 0.05 eV is the correction for the cell's size, mostly for the ions' polarisation beyond it. The motion and its forces are only those within the cell. By the forces that set off that motion, the phonons' mean energy is 89 meV, and so the Huang–Rhys factor is 3.8. That makes the band 0.41 eV wide at half its height in the cold, and 0.43 eV at 300 K. The two states' parabolas cross 2.6 eV up, which is the classical barrier to capture without light. Any error in HSE06's gap passes into these energies. Stiff modes rule the phonons' mean energy, so the Huang–Rhys factor is a lower bound. In our one test, HSE06 put the emission of C in GaN 0.6 eV too low.", "The levels on the other sites are only for information, and are from r²SCAN's energies, counted from HSE06's valence-band top. On Si2 it costs 0.03 eV more in mid-gap, and has (0/−1) at 0.60 eV. On Si3 it costs 0.05 eV more in mid-gap, and has (0/−1) at 0.59 eV.", "These further numbers aren't settled. A state at a charge of +1 isn't counted, since a carrier is held only weakly or loosely, and a distortion that wasn't calculated might trap it. If it is counted, then by HSE06's own states, at +1, 0 and −1, the uncounted state at a charge of +1 misses being stable by 0.15 eV. The energy of so spread a hole depends on the cell. At its one k-point, the perfect crystal's highest filled level lies 0.19 eV below the valence-band top, and the hole gains up to 0.09 eV by exchange with itself.", "HSE06 often makes so wide a gap too narrow, by a few tenths of an eV or, in the widest, by over 2 eV, so levels may lie further from one edge or both than is given, and one just inside the true gap may be missed.", "The remaining notes are on the crystal's structure and ground state.", "One structure of this formula that might lie lower, SiC (a second form in space group R3m, with 98 atoms in its primitive cell), went uncalculated, so the energy above the hull may be too low."]}, "run_times": {"this_property": ["Our DFT code, r²SCAN single point (16 atoms, 128 k-points): 8 s on 4 vCPUs (AMD EPYC).", "Our DFT code, HSE06 single point (16 atoms, 128 k-points): 29 s on 16 vCPUs (AMD EPYC).", "Our DFT code, r²SCAN single point with band energies (16 atoms, 200 k-points, bands at 4 k-points): 8 s on 4 vCPUs (AMD EPYC).", "Our DFT code, r²SCAN DFPT Γ-point phonons, permittivity and Born charges with their ground state (16 atoms, 128 k-points, further k-points of its own for the field's response): 30 s on 16 vCPUs (AMD EPYC).", "pydefect, finite-size charge corrections, 40 runs: 2 to 13 s each on 4 vCPUs, summing to 2.2 min.", "Its runs, timed or not, include those on the perfect crystal, and the semilocal search for the defect's structures."]}}